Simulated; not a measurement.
{"formula": "Ca2ZnGe2", "space_group": "C2/m", "property": "plasma frequency and Fermi velocity", "method": {"name": "r²SCAN", "program": "The DFT code and BoltzTraP2 26.3.1", "known_error": "In our tests on 28 metals, its plasma frequencies missed the measured ones by 13% in the median and were mostly too high, most of all in the magnets Fe and FeSn, at 1.7 and 2.6 times the measured."}, "notes": ["BoltzTraP2 interpolated the bands from 1986 irreducible k-points. The sums over the Fermi surface are at 300 K, without spin–orbit coupling. The plasma frequency is Drude's, unscreened. All electrons are taken to have one mean free path λ, which isn't calculated. Correlations that make electrons heavier are left out."], "caution": "Some of these results are doubtful; see the notes after them.", "structure": {"cell": {"a": 10.642, "b": 4.497, "c": 10.55, "beta": 118.88}, "sites": [["Ca", "4i", 0.0106, 0, 0.3294], ["Ca", "4i", 0.1836, 0, 0.1033], ["Zn", "4i", 0.2797, 0, 0.6472], ["Ge", "4i", 0.3614, 0, 0.4423], ["Ge", "4i", 0.4829, 0, 0.115]], "relaxed_in": "r²SCAN", "starting_structure": "a calculated one from the Alexandria database"}, "values": {"plasma_frequency_eV": 1.49, "rms_fermi_velocity_1e5_m_per_s": 3.85, "resistivity_times_mean_free_path_1e-16_ohm_m2": 97.2, "lowest_plasma_frequency_eV": 1.06, "highest_plasma_frequency_eV": 1.84, "resistivity_times_mean_free_path_along_best_axis_1e-16_ohm_m2": 68.7, "resistivity_times_mean_free_path_along_worst_axis_1e-16_ohm_m2": 175}, "ground_state": {"method": "r²SCAN", "program": "dft", "energy_above_hull_meV_per_atom": 41, "magnetic_order": "none"}, "notes_on_the_results": {"notes": ["The plasma frequency is 1.84 eV along b, 1.45 at 2° from the normal to the bc plane and 1.06 at 2° from c, with a root mean square of 1.49. On their own k-mesh, these sums have 0.13 states per eV and atom at the Fermi level.", "The resistivity times λ is 68.7 × 10⁻¹⁶ Ω m² along b, 94.4 at 6° from the normal to the bc plane and 175 at 6° from c, with a harmonic mean of 97.2.", "In this method it has few carriers, whose number rests on a slight overlap of the bands, so these figures are only rough."]}, "run_times": {"this_property": ["r²SCAN single point with band energies, 7 runs (10 atoms, 240 k-points): from 11 s (bands at 128 k-points) to 52 s (bands at 1,986 k-points) on 16 vCPUs (AMD EPYC), summing to 3.2 min.", "BoltzTraP2, band interpolation and Boltzmann transport, 4 runs (10 atoms, 5 bands): from 3 s (128 irreducible k-points) to 28 s (1,986 irreducible k-points) on 4 vCPUs (AMD EPYC), summing to 40 s.", "Together these used 53 vCPU-minutes."]}}